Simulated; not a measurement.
{"formula": "RbOsIrP2", "space_group": "I-4m2", "property": "Bader charges", "method": {"name": "r²SCAN, with Bader's analysis of the density", "program": "our DFT code", "known_error": "In our tests on over 100 crystals, our DFT code's and VASP's mean charges of an element differed by 0.01 e in the median, and by about 0.3 e at most, in perchlorates, where our DFT code's match a calculation with all the electrons."}, "notes": ["A Bader charge is not an oxidation state: in a salt it's usually smaller, and in an alloy it also counts how the atoms share the space.", "Our own script averages the atoms' charges, and gives any maximum of the density on a bond between two like atoms of a non-metal or metalloid to those atoms.", "Electrons between the atoms, as in an electride, count as an atom's unless the density has a maximum there.", "The values leave out spin–orbit coupling."], "values": {"mean_charges_e": {"Rb": 0.8, "Os": -0.03, "Ir": -0.37, "P": -0.2}, "mean_basin_volumes_Å3": {"Rb": 26.3, "Os": 19.1, "Ir": 19.9, "P": 21.1}}, "structure": {"cell": {"a": 3.973, "c": 13.63}, "sites": [["Rb", "2a", 0, 0, 0], ["Os", "2c", 0, 0.5, 0.25], ["Ir", "2d", 0, 0.5, 0.75], ["P", "4e", 0, 0, 0.3398]], "relaxed_in": "r²SCAN", "starting_structure": "a calculated one from the Open Quantum Materials Database"}, "ground_state": {"method": "r²SCAN", "program": "our DFT code", "energy_above_hull_meV_per_atom": 0, "magnetic_order": "none"}, "run_times": {"this_property": ["Our DFT code, r²SCAN single point with Bader charges (5 atoms, 800 k-points): 33 s on 4 vCPUs (Intel Xeon)."]}}